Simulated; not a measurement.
{"formula": "RbK2SeF", "space_group": "P4/mmm", "property": "Bader charges", "method": {"name": "r²SCAN+rVV10, with Bader's analysis of the density", "program": "our DFT code", "known_error": "In our tests on over 100 crystals, our DFT code's and VASP's mean charges of an element differed by 0.01 e in the median, and by about 0.3 e at most, in perchlorates, where our DFT code's match a calculation with all the electrons."}, "notes": ["A Bader charge is not an oxidation state: in a salt it's usually smaller, and in an alloy it also counts how the atoms share the space.", "Our own script averages the atoms' charges, and gives any maximum of the density on a bond between two like atoms of a non-metal or metalloid to those atoms.", "The remaining notes are on the crystal's structure and ground state.", "The gap in r²SCAN+rVV10 is typically 20 to 30% too narrow, by our tests."], "values": {"mean_charges_e": {"Rb": 0.79, "K": 0.82, "Se": -1.55, "F": -0.87}, "mean_basin_volumes_Å3": {"Rb": 26.3, "K": 21.4, "Se": 52.8, "F": 15.1}}, "structure": {"cell": {"a": 5.105, "c": 5.257}, "sites": [["Rb", "1a", 0, 0, 0], ["K", "2e", 0, 0.5, 0.5], ["Se", "1c", 0.5, 0.5, 0], ["F", "1b", 0, 0, 0.5]], "relaxed_in": "r²SCAN+rVV10", "starting_structure": "a calculated one from the Alexandria database"}, "ground_state": {"method": "r²SCAN+rVV10", "program": "our DFT code", "energy_above_hull_meV_per_atom": 15, "magnetic_order": "none"}, "run_times": {"this_property": ["Our DFT code, r²SCAN+rVV10 single point with Bader charges (5 atoms, 250 k-points): 11 s on 4 vCPUs (Intel Xeon)."]}}